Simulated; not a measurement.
{"formula": "CsMnF4·2H2O", "space_group": "C2/c", "property": "magnetic ground state among collinear orders", "method": {"name": "r²SCAN+U (U = 1.7 eV on Mn)", "program": "dft", "known_error": "On oxides and halides with a U in our tests, it told rightly whether a magnet has a net moment or is an antiferromagnet in 158 of 184, missed measured ordered moments by 0.3 μB on average, and gave an order to 10 of 11 that really have none. Its competing phases and elements may have used one too. Put on one zero, their energies agreed within 0.13 meV per atom in nine of ten, but about one magnetic run in fifty ended in another state."}, "notes": ["The moments are spins alone, and a site's is that within a sphere whose radius is about 0.4 of its atom's shortest bond.", "A measured crystal that otherwise matches it is reported with a distortion to a lower symmetry, which the calculated one lacks.", "In our tests on five chlorides and bromides, the gap in r²SCAN with a U was up to 1.5 eV too narrow. We have tested no fluoride, whose gap may be several eV too narrow."], "caution": "Some of these results are doubtful; see the notes after them.", "structure": {"cell": {"a": 11.971, "b": 6.576, "c": 9.31, "beta": 122.56}, "sites": [["Cs", "4e", 0, 0.2205, 0.25], ["Mn", "4c", 0.25, 0.25, 0], ["O", "8f", 0.1269, 0.3563, 0.7311], ["H", "8f", 0.0465, 0.2831, 0.6474], ["H", "8f", 0.1698, 0.405, 0.6728], ["F", "8f", 0.0968, 0.1675, 0.9885], ["F", "8f", 0.2326, 0.4899, 0.5644]], "relaxed_in": "r²SCAN+U (U = 1.7 eV on Mn)", "starting_structure": "a measured one from the Crystallography Open Database"}, "values": {"magnetic_order": "ferromagnetic", "kind_of_order_is_decided_in_this_method": false, "net_moment_μB_per_formula_unit": 4.0, "magnetisation_T": 0.3, "site_moments_μB": {"Mn": 3.3}}, "ground_state": {"method": "r²SCAN+U", "program": "dft", "energy_above_hull_meV_per_atom": 0}, "notes_on_the_results": {"notes": ["The lowest orders that were compared lie within 1 meV per magnetic atom of each other, so in this method the crystal would order only below about 10 K, if at all, unless other pairs of spins couple more strongly.", "The crystal's relaxation began in space group C2 with 24 atoms in the primitive cell, and ended within 0.03 Å of the higher symmetry of space group C2/c.", "The magnetic order is undecided, since the lowest states are too close to rank with confidence. One of them has opposed spins and no net moment, and the values are for another.", "This is the lowest state found from eight collinear starts. With the two compared states relaxed and with the full k-points, the best other state, in which the share of Mn–Mn pairs that are opposed is all at 5.24 Å, all at 5.70 Å and none at 6.83 Å, lies within 0.1 meV per Mn of it. The gap depends on the order: in r²SCAN+U and on the same k-points, another state, with opposed spins and no net moment, has a gap that is 0.08 eV wider.", "The electrons with a U may settle in several states, and this is the lowest that a search found in this cell."]}}